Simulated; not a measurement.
{"film": "amorphous In–Ga–Zn oxide (In:Ga:Zn = 1:2:1)", "defect": "one H in an oxygen vacancy", "method": "Plane-wave PAW DFT in VASP 6.6.1, with the potentials In_d, Ga_d_GW, Zn, O and H, at 450 eV, in a periodic amorphous cell of about 72 metal atoms, made self-consistent at the one k-point (¼, ¼, ¼). Each run begins with a rough one in PBEsol, which in a charged cell gives a BRMIX warning, as it starts from neutral atoms. Every run is a single point at a structure that r²SCAN relaxed in our DFT code, in a cell that a learned potential had quenched. A defect's structure is a minimum from a search about one site. It needn't be the lowest there, nor its charge the stable one. The cell has one defect for about 100 O, and a uniform background cancels any charge. Its O are matched to the perfect film's by the least movement, which also names any vacant site, and a distance from the defect is from the nearest of that site and its H. r²SCAN and LAK are meta-GGAs, and HSE06 is a screened hybrid. A quadrupole coupling, as NMR sees it, is C_Q = eQV_zz/h, where V_zz is the largest principal value in size of the electric field gradient at the nucleus, with the atoms at rest and no spin. η is that tensor's asymmetry, from 0 to 1, and near 1 the sign of C_Q means little. Q is 2.85783 for ²H, −25.58 for ¹⁷O, 772 for ¹¹⁵In, 107 for ⁷¹Ga and 122 for ⁶⁷Zn, in mb (Pyykkö, Mol. Phys. 116, 1328, 2018), the last good to 8%. The cores are frozen, so their polarisation is left out. The atoms described are any H, any hydroxyl's O, the nearest metal to any H on metal and, where electrons are trapped, the nearby metal or pair of metals whose spheres gain most s electrons in r²SCAN. Beside an H, those must also match the metals that hold the electrons in our DFT code. If that leaves no O or no metal, the most changed one is added, which is that within 4 Å whose 1s level the defect moves most, up or down. In, Ga and Zn count as bonded to O within 2.65, 2.35 and 2.5 Å, and to H within 2.45, 2.2 and 2.25, and H to O within 1.3.", "film's_making": "The film is modelled by 8 cubic, periodic and stoichiometric cells of 171 atoms, with no surface and no hydrogen of their own. A learned potential cooled each from a melt, at 10 K/ps from 1,900 to 700 K, at no pressure. r²SCAN relaxed the cells to zero pressure, though a cube keeps a shear stress of about 1 GPa, and aged them: it put a vacancy (neutral, and +2) or a proton at each O, or a hydride beside each metal atom, relaxed, undid that and relaxed again, and kept any form that was over 0.04 eV lower with no O–O or metal–metal bond. A wider search can still find lower ones. A sputtered or ALD film isn't made so, and its structure may differ.", "known_errors": "Against PySCF's r²SCAN with all electrons in 11 small molecules, the gradients at In, Ga and Zn were on average 10 to 12% too small with the usual potentials, and 2 to 4% with semicore ones, which free the next s and p shells. With either they were about 4% too small at O, and 3% too large at H. In four cells of amorphous InGaZnO₄, semicore potentials raised In's by 10%, Ga's by 9% and Zn's by 4%. No value here is corrected for that. In five defects' cells with the usual potentials, a cutoff of 600 eV or four k-points moved an element's in r²SCAN by under 1% on average. No larger cell was tried, and no second code has repeated a film.", "lab_check": "Against seven measured couplings of Zn, Ga and O in crystalline oxides and hydroxides, r²SCAN's median miss was 20%, which misses our bar of 15%, LAK's 20% and HSE06's 18%. r²SCAN's were 20 to 26% too small at three Ga, 43% at the one Zn, and up to 17% too large at three O. With semicore potentials, which we tried afterwards, its median miss was 18%. We found none at In or H, or in a film.", "series": "Quadrupole couplings: single H atoms in oxygen vacancies in amorphous In–Ga–Zn oxide (In:Ga:Zn = 1:2:1)", "cell": {"name": "cell 7, site 97", "atoms_with_no_defect": "In18 Ga36 Zn18 O99", "side_Å": 12.81, "film's_density_g/cm³": 5.66}, "charge": "+1", "hydrogen_is": "H on metal", "metals_about_the_vacant_site_in_the_perfect_film": "InGa2", "atoms_within_4_Å_of_the_defect_or_described_below,_by_their_numbers_in_this_cell,_xyz_in_Å": "the vacant site: -0.01 -0.12 0.20; H 170: 0.00 0.00 0.00; Ga 26: 0.36 -0.01 -1.55; In 5: -0.15 -2.46 0.14; O 112: -2.31 -1.37 0.13; O 76: 0.59 -1.86 -1.78; O 160: 2.00 -1.81 0.73; Zn 62: 1.34 -0.87 2.48; O 103: 0.33 2.69 0.48; Zn 65: -1.93 -0.78 2.08; O 117: 2.45 0.40 -1.26; O 94: -0.37 -1.96 2.27; O 150: -2.41 1.48 -0.52; O 91: 0.14 1.64 -2.42; O 95: -1.52 -0.35 -2.48; Zn 61: 2.02 2.13 -0.26; O 104: -1.91 1.18 2.13; O 144: 0.96 1.02 2.85; Ga 48: -2.81 -0.15 -1.18; Ga 47: -0.28 2.23 2.15; In 10: -0.97 2.93 -1.08; In 13: 3.61 -1.29 -0.70", "nuclei": [{"nucleus": "²H of atom 170", "is": "an H on metal", "neighbours_(and_how_many_O_each_metal_has)": "Ga at 1.59 Å (4 O); nearest O at 2.64 and 2.69 Å", "C_Q_MHz": {"r²SCAN": 0.067, "LAK": 0.069, "HSE06": 0.068}, "η": {"r²SCAN": 0.15, "LAK": 0.15, "HSE06": 0.15}}, {"nucleus": "¹⁷O of atom 112", "is": "the most changed O within 4 Å", "neighbours_(and_how_many_O_each_metal_has)": "Ga at 1.86 Å (4 O), Zn at 2.08 Å (4 O), In at 2.15 Å (6 O), In at 2.42 Å (6 O)", "from_the_defect_Å": 2.62, "in_the_perfect_film": "Ga at 1.84 Å (4 O), Zn at 2.01 Å (4 O), In at 2.11 Å (6 O), In at 2.59 Å (7 O)", "moved_from_there_Å": 0.2, "in_the_perfect_film_in_r²SCAN": {"C_Q_MHz": 3.64, "η": 0.88}, "C_Q_MHz": {"r²SCAN": -2.97, "LAK": -2.87, "HSE06": -3.02}, "η": {"r²SCAN": 0.94, "LAK": 0.91, "HSE06": 0.94}}, {"nucleus": "⁷¹Ga of atom 26", "is": "the nearest metal to an H on metal", "neighbours": "O at 1.87, 1.88, 2.12 and 2.16 Å; H at 1.59 Å; nearest metal Zn at 3.00 Å", "from_the_defect_Å": 1.59, "in_the_perfect_film": "O at 1.85, 1.87, 1.88, 2.08 and 2.14 Å; nearest metal In at 2.99 Å", "moved_from_there_Å": 0.1, "in_the_perfect_film_in_r²SCAN": {"C_Q_MHz": -22.8, "η": 0.82}, "C_Q_MHz": {"r²SCAN": 30.0, "LAK": 30.3, "HSE06": 31.0}, "η": {"r²SCAN": 0.5, "LAK": 0.5, "HSE06": 0.51}}], "other_atoms_within_4_Å": {"columns": "the atom (and its neighbours), its distance from the defect in Å, C_Q in MHz in the perfect film in r²SCAN, the same here in r²SCAN, LAK and HSE06, and η here in r²SCAN", "rows": ["In 5 (6 O, was 7 O) 2.34 150 -123 -123 -130 0.90", "O 76 (In2Ga) 2.64 5.96 6.09 5.81 6.27 0.22", "O 160 (In2GaZn) 2.68 2.84 2.28 2.20 2.35 0.66", "Zn 62 (4 O) 2.75 14.9 12.6 13.0 13.1 0.74", "O 103 (InGaZn) 2.75 3.85 5.25 4.90 5.41 0.49", "Zn 65 (4 O) 2.76 10.1 -15.9 -16.3 -16.5 0.55", "O 117 (InGa2Zn) 2.79 2.32 2.29 2.08 2.48 0.85", "O 94 (In2Zn2) 2.79 -2.50 -1.97 -1.88 -2.03 0.95", "O 150 (InGa2) 2.88 5.88 6.03 5.66 6.22 0.41", "O 91 (InGaZn) 2.92 3.92 3.77 3.56 3.87 0.70", "O 95 (Ga3Zn) 2.93 -2.32 -2.17 -2.06 -2.29 0.55", "Zn 61 (4 O) 2.95 21.7 18.0 18.3 18.3 0.78", "O 104 (Ga3Zn) 3.00 3.18 3.53 3.37 3.61 0.66", "O 144 (InGaZn) 3.05 4.63 5.33 5.01 5.55 0.28", "Ga 48 (4 O) 3.05 8.7 8.2 8.3 8.4 0.88", "Ga 47 (5 O, was 4 O) 3.07 11.3 18.5 18.7 19.2 0.35", "In 10 (5 O) 3.27 262 -277 -277 -291 0.86", "In 13 (6 O) 3.90 124 148 146 155 0.74"]}, "run_times": ["r²SCAN ground state, with core levels and field gradients, in VASP, 2 runs (171 atoms): 662 to 694 s each on 16 vCPUs (AMD EPYC, Intel Xeon).", "LAK ground state, with core levels and field gradients, in VASP (171 atoms): 1,437 s on 16 vCPUs (AMD EPYC).", "HSE06 ground state, with core levels and field gradients, in VASP (171 atoms): 3,309 s on 16 vCPUs (AMD EPYC)."]}